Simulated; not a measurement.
{"formula": "Ca5YGa6", "space_group": "Immm", "property": "electric field gradients and quadrupole couplings", "method": {"name": "r²SCAN", "program": "dft", "known_error": "In our tests on 74 crystals, 83 quadrupole couplings of various elements lay typically 10% from the measured ones, and within 25% four times in five, though small ones can be far off."}, "notes": ["The gradients are for atoms at rest. Vzz is the tensor's principal value of largest size. A coupling is the size of eQVzz/h, for the isotope's tabulated quadrupole moment Q (Stone, IAEA, INDC(NDS)-0833, 2021). A site's number counts its element's sites in the structure's order."], "caution": "Some of these results are doubtful; see the notes after them.", "structure": {"cell": {"a": 5.183, "b": 7.15, "c": 15.524}, "sites": [["Ca", "2a", 0, 0, 0], ["Ca", "4i", 0, 0, 0.3239], ["Ca", "4j", 0.5, 0, 0.1618], ["Y", "2d", 0.5, 0, 0.5], ["Ga", "4h", 0, 0.2286, 0.5], ["Ga", "8l", 0, 0.2645, 0.1635]], "relaxed_in": "r²SCAN", "starting_structure": "a calculated one from the Alexandria database"}, "values": {"sites": {"Ca1": {"Vzz_1e21_V_per_m2": -1.07, "asymmetry": 0.31, "isotope": "43Ca", "quadrupole_coupling_size_MHz": 1.06, "highest_NQR_line_MHz": 0.224}, "Ca2": {"Vzz_1e21_V_per_m2": 0.67, "asymmetry": 0.5, "isotope": "43Ca", "quadrupole_coupling_size_MHz": 0.659, "highest_NQR_line_MHz": 0.138}, "Ca3": {"Vzz_1e21_V_per_m2": -0.06, "asymmetry": 0.81, "isotope": "43Ca", "quadrupole_coupling_size_MHz": 0.054, "highest_NQR_line_MHz": 0.011}, "Y": {"Vzz_1e21_V_per_m2": -2.31, "asymmetry": 0.53}, "Ga1": {"Vzz_1e21_V_per_m2": -2.05, "asymmetry": 0.75, "Vzz_axis": "along a", "isotope": "69Ga", "quadrupole_coupling_size_MHz": 8.49, "highest_NQR_line_MHz": 4.63}, "Ga2": {"Vzz_1e21_V_per_m2": -2.0, "asymmetry": 0.2, "Vzz_axis": "towards a neighbouring Y", "isotope": "69Ga", "quadrupole_coupling_size_MHz": 8.29, "highest_NQR_line_MHz": 4.17}}}, "ground_state": {"method": "r²SCAN", "program": "dft", "energy_above_hull_meV_per_atom": 62, "magnetic_order": "none"}, "notes_on_the_results": {"notes": ["By Löwdin's projections, Ga1's p orbital along the axis of Vzz holds 0.79 electrons, and the two across it 0.75 each on average; Ga2's p orbital along the axis of Vzz holds 0.80 electrons, and the two across it 0.76 each on average. These counts move charge from anions to cations, so they compare only between sites with like neighbours, and to about 0.03 electron. In our tests an imbalance of under 0.2 electron followed the gradient poorly.", "At Ca1, Ca2, Ca3 and Y, a coarser mesh of k-points may change the gradient by up to a quarter, or by 0.04 × 10²¹ V/m² where it is small.", "Where the asymmetry is near 1, Vzz's sign and axis say little."]}, "run_times": {"this_property": ["r²SCAN single point with electric field gradients, 2 runs (12 atoms): 10 s (320 k-points) and 18 s (648 k-points) on 16 vCPUs (AMD EPYC).", "r²SCAN single point (12 atoms, 320 k-points): 17 s on 16 vCPUs (AMD EPYC).", "Together these used 12 vCPU-minutes."]}}